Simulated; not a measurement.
{"subject": "Diffusion of one Mo adatom on one layer of pseudomorphic Pd on W(110)", "series": ["Adatoms on one layer of pseudomorphic Pd on W(110), in which the adatom changes", "Mo adatoms on W(110), with a pseudomorphic cap beneath them, in which the cap changes"], "substrate": "The cell has Pd₁₆W₄₈ and one adatom, in 10.95 × 10.95 Å at 109°, and is 22.2 Å high. It was cut from the bcc crystal (a = 3.162 Å in r²SCAN+rVV10), with close-packed rows along x, and its lowest 32 atoms are held. The added element's arrangement is a chosen model, begun on the sites that continue the metal's own stacking, and wasn't compared with others, such as mixed, clustered or misfitted ones. The clean slab was relaxed in each semilocal method, also from one random shake, after which it distorted by up to 0.50 Å in r²SCAN+rVV10 (which lowers the cell by 0.97 eV). Each method keeps its own lowest structure, and the others' began from r²SCAN+rVV10's. No other reconstruction was tried, whatever the real face does.", "method": {"r²SCAN+rVV10": "Plane-wave PAW in the DFT code, with a cutoff of 450 eV (the middle of a smooth one), 3 × 3 k-points centred on Γ, Gaussian smearing of 0.15 eV extrapolated to zero, and a dipole correction. Spin is collinear, with a free moment. Each site and saddle is converged to 0.03 eV/Å on DFT's own forces, and each saddle's DFT curvature along its path is negative or nearly zero, unless a doubt says otherwise. Forces had an SCF tolerance of 1e-6 eV an atom, which is looser than the default. Each energy had the default, and the program's search for lower electronic states.", "PBEsol": "Converged in the same way at its own lattice constant (-0.2%), with a cutoff of 420 eV. Its points began at r²SCAN+rVV10's, and it had no search of its own for other sites or paths.", "RPBE": "Converged in the same way at its own lattice constant (+1.1%), with a cutoff of 420 eV. Its points began at r²SCAN+rVV10's, and it had no search of its own for other sites or paths.", "search": "The learned potential PET-MAD-S v1.6.0 and then PET-OMat-S v1.0.0, corrected to this case's 18 r²SCAN+rVV10 points, proposed the structures. From 9 unlike places it found 1 site and traced 2 paths between sites, and 2 exchanges with one surface atom, of which DFT followed the lowest if it came within about 0.6 eV of the hops. Every energy here is DFT's, but which sites a saddle joins, and the stability of each point in other directions, rest on that corrected potential. An exchange that DFT didn't follow can still end far below the adatom's lowest site.", "left_out": "The energies have no zero-point or thermal part, and no spin–orbit coupling. The cell is neutral, and the surface has no defects but those named."}, "known_errors": ["No measurement on a strained, capped, alloyed or partly covered metal was compared. Against 87 measured barriers on flat faces, mostly of metals, r²SCAN+rVV10's median error is 26% (0.08 eV), more often too high than too low, which misses our mark of 20%. Between cases that share an adatom or a substrate and differ by over 0.1 eV, it has the right order in 169 of 186 pairs, with a mean error of 47% of the mean difference. The measurements have errors too, and those of different laboratories sometimes differ severalfold. On the 67 that all three have, the median errors are 25% in r²SCAN+rVV10, 26% in PBEsol and 19% in RPBE.", "Against 26 measured adsorption energies of metal atoms, nearly all on metals, r²SCAN+rVV10's median error is 26% (0.53 eV; always guessing the measured median gives 15%), and it binds too strongly in 21. That misses our mark of 10%.", "A harder search from other starts, begun on another potential, was made for 24 random cases of this sort. It changed none of 31 barriers by over 0.03 eV, and 2 more had a value in only one of the searches. Rearranged structures are only met by chance, and it met one over 0.1 eV below the usual search's lowest in 1 of those cases. In one its lowest site was 1.6 eV (20%) higher.", "In 15 random cases on flat metals, two more layers with a finer k-mesh and more vacuum changed barriers by a mean of 0.01 eV (2% of their mean size) and at most 0.03 eV, and adsorption energies by a mean of 0.04 eV (1% or less of their mean size) and at most 0.14 eV. In 1 case the larger cell gave no barrier. In one more the two cells' lowest sites were unlike structures, 2.8 eV apart.", "In 11 random cases on flat metals, a wider cell changed barriers by a mean of 0.01 eV (3% of their mean size) and at most 0.07 eV, and adsorption energies by a mean of 0.04 eV (1% of their mean size) and at most 0.11 eV. In one more the two cells' lowest sites were unlike structures, 1.1 eV apart."], "meanings": "An adsorption energy is from the clean slab and the free atom, and is negative where the atom binds. A barrier for hopping is the highest saddle on the lowest route that was found from the adatom's lowest site to a copy of it, less that site's energy. A structure counts as rearranged, and not as a site, if an atom of the slab has left its place, or if the adatom lies over 2 Å below where it would touch the slab from above (by covalent radii).", "energies_eV": {"barrier for hopping, in the easiest direction": {"r²SCAN+rVV10": 0.25, "PBEsol": 0.53, "RPBE": 0.247}, "adsorption energy": {"r²SCAN+rVV10": -2.631, "PBEsol": -3.365, "RPBE": -2.149}}, "agreement_between_methods": ["The barrier for hopping spans 0.283 eV among these 3 methods, or 83% of their mean size.", "The adsorption energy spans 1.216 eV among these 3 methods, or 45% of their mean size.", "They agree on the sign of each energy that more than one of them gives."], "rates_per_second": {"about": "At 25, 100, 250 and 400 °C, for crossing one copy of that saddle from the site that its barrier counts from, by transition-state theory with no tunnelling or recrossing. Every method takes r²SCAN+rVV10's prefactors, which treat the adatom alone, on a held slab, as a quantum harmonic oscillator. The prefactors haven't been checked against measurements, and an error of 0.1 eV in a barrier changes a rate 49-fold at 25 °C and 5.6-fold at 400 °C.", "hopping, in the easiest direction": {"prefactor": "1.9e12, 1.9e12, 1.9e12, 1.9e12 (from vibrations of 1.6, 2.8 and 3.5 THz at the site, and 2.1 and 4.0 THz across the saddle)", "r²SCAN+rVV10": "1.1e8, 7.8e8, 7.3e9, 2.5e10", "PBEsol": "2.1e3, 1.3e5, 1.5e7, 2.0e8", "RPBE": "1.2e8, 8.6e8, 7.8e9, 2.6e10", "fastest_over_slowest": "6.1e4, 6.6e3, 5.3e2, 1.3e2"}}, "routes_in_r²SCAN+rVV10": {"barrier for hopping, in the easiest direction": "Routes of this height span the whole plane. On the corrected potential one of them has 1 move, of 2.7 Å, and advances by (-2.7, 0.0) Å."}, "sites_and_saddles_in_r²SCAN+rVV10": {"lowest site": {"place": "a long bridge (the lattice's own site)", "nearest_neighbours_A": "2 Pd at 2.62, 1 Pd at 2.80, 1 Pd at 2.91", "height_over_the_clean_slab's_outermost_atom_A": 1.96, "most_displaced_atom_of_the_slab": "Pd, by 0.15 Å", "adatom's_Bader_charge_e": 0.48, "adatom's_Hirshfeld_moment_muB": 3.94, "cell's_moment_muB": 3.44, "change_in_the_work_function_eV": -0.28, "atoms_around_the_adatom_A": "Mo 0.00 0.00 0.00; Pd -0.94 -1.46 -1.97; Pd 1.06 1.37 -1.97; Pd -1.69 1.19 -1.89; Pd 1.78 -1.26 -1.93; W -0.33 0.23 -4.03"}, "saddle of the hop": {"energy_over_the_lowest_site_eV": 0.25, "place": "a short bridge", "nearest_neighbours_A": "1 Pd at 2.61, 1 Pd at 2.62", "height_over_the_clean_slab's_outermost_atom_A": 2.2, "most_displaced_atom_of_the_slab": "Pd, by 0.11 Å", "adatom's_Bader_charge_e": 0.41, "adatom's_Hirshfeld_moment_muB": 4.29, "cell's_moment_muB": 3.47, "change_in_the_work_function_eV": -0.39, "adatom's_rough_share_of_the_motion_along_the_path": 0.98, "atoms_around_the_adatom_A": "Mo 0.00 0.00 0.00; Pd -0.44 1.30 -2.23; Pd 0.57 -1.27 -2.22; Pd -2.13 -1.25 -2.15; Pd 2.29 1.23 -2.17; Pd -3.15 1.27 -2.19; Pd 3.30 -1.31 -2.18"}}, "clean_surface": {"work_function_eV": {"r²SCAN+rVV10": 4.41, "PBEsol": 4.53, "RPBE": 4.19}, "top_layer's_d_band_centre_from_the_Fermi_level_eV": {"r²SCAN+rVV10": {"Pd": -2.68}}}, "free_atom": {"moment_muB": {"r²SCAN+rVV10": 6.0, "PBEsol": 6.0, "RPBE": 6.0}}, "notes_on_the_results": {"doubts": ["The methods give the adatom unlike spins at its lowest site, with 3.9 μB in r²SCAN+rVV10, 1.9 μB in PBEsol and 3.5 μB in RPBE."]}, "run_times": ["r²SCAN+rVV10 relaxation of a bulk metal in the DFT code (1 atoms): 9 s on 8 vCPUs (AMD EPYC).", "r²SCAN+rVV10 relaxation of a clean slab (64 atoms): 423 s on 16 vCPUs (AMD EPYC).", "search for sites and paths on the learned potential PET-MAD-S v1.6.0 (65 atoms): 219 s on 8 vCPUs (AMD EPYC).", "r²SCAN+rVV10 single points that steer the search in the DFT code, 7 runs (65 atoms): 80 to 1,266 s each on 16 vCPUs (AMD EPYC, Intel Xeon).", "search for sites and paths on the learned potential PET-OMat-S v1.0.0, corrected to the DFT points so far, 3 runs (65 atoms): 116 to 186 s each on 8 vCPUs (Intel Xeon).", "r²SCAN+rVV10 points that settle a minimum, and its search for lower states, in the DFT code (65 atoms): 380 s on 16 vCPUs (Intel Xeon).", "r²SCAN+rVV10 points that settle a saddle, and its search for lower states, in the DFT code (65 atoms): 537 s on 16 vCPUs (AMD EPYC).", "r²SCAN+rVV10 single point of a clean slab, with the search for lower states, in the DFT code (64 atoms): 383 s on 16 vCPUs (AMD EPYC).", "r²SCAN+rVV10 states of a free atom in the DFT code (1 atoms): 25 s on 8 vCPUs (AMD EPYC).", "r²SCAN+rVV10 single points for the adatom's vibrations in the DFT code, 2 runs (65 atoms): 589 to 1,088 s each on 16 vCPUs (AMD EPYC 9755, Intel Xeon).", "PBEsol relaxation of a bulk metal in the DFT code (1 atoms): 8 s on 8 vCPUs (AMD EPYC).", "PBEsol relaxation of a clean slab, 2 runs (64 atoms): 24 to 193 s each on 16 vCPUs (AMD EPYC).", "PBEsol single point of a clean slab, with the search for lower states, in the DFT code (64 atoms): 209 s on 16 vCPUs (AMD EPYC).", "PBEsol states of a free atom in the DFT code (1 atoms): 10 s on 8 vCPUs (AMD EPYC).", "PBEsol points that settle a minimum, and its search for lower states, in the DFT code (65 atoms): 568 s on 16 vCPUs (AMD EPYC).", "PBEsol points that settle a saddle, and its search for lower states, in the DFT code (65 atoms): 606 s on 16 vCPUs (Intel Xeon 6975P-C).", "RPBE relaxation of a bulk metal in the DFT code (1 atoms): 7 s on 8 vCPUs (AMD EPYC).", "RPBE relaxation of a clean slab, 2 runs (64 atoms): 25 to 212 s each on 16 vCPUs (AMD EPYC).", "RPBE single point of a clean slab, with the search for lower states, in the DFT code (64 atoms): 267 s on 16 vCPUs (AMD EPYC).", "RPBE states of a free atom in the DFT code (1 atoms): 9 s on 8 vCPUs (AMD EPYC).", "RPBE points that settle a minimum, and its search for lower states, in the DFT code (65 atoms): 302 s on 16 vCPUs (Intel Xeon).", "RPBE points that settle a saddle, and its search for lower states, in the DFT code (65 atoms): 655 s on 16 vCPUs (AMD EPYC)."]}